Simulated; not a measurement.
{"series": "Core levels after adsorption of XeF2 on hydroxylated HfO₂", "what_changes": "its form and face", "about": "These values are gathered from the members' own records, and the series may have further members that aren't given here. A pair of members is compared in the methods that have both. The methods disagree on it if two put it in opposite orders, each by more than any stated margin, and it's otherwise too close to tell if one is within that margin. Signs are counted likewise. A percentage is null where the mean size is within the margin. Agreement between methods doesn't show that they're right.", "quantities": [{"quantity": "F 1s binding energy from the clean face's vacuum level, in eV", "methods_and_checks": ["Plane-wave PAW DFT in VASP 6.6.1, as the difference of total energies with and without a core hole, corrected on a surface for the hole's periodic images. Each functional takes the same structure, which r²SCAN+rVV10 in our DFT code relaxed, mostly from a learned potential's proposal. Each element's binding energies are tied to one measured line, so the functionals' agreement on their size shows little, and it's their changes between members that test them. The runs have a frozen core, and on our test molecules r²SCAN's 2p shifts of Al, Si, P and S were on average 6 to 7% larger than all-electron PySCF's, by up to 0.6 eV, and some metals' were off by as large a share or more. A small shift whose initial- and final-state parts nearly cancel can be off by a larger one. A member with unlike atoms of an element gives the sort that its note names. Unless the quantity names an element, that atom can be of another element from one member to the next, as the one that binds comes first. Outside metals each face has its own zero, its vacuum level, so a change of binding energy between faces includes that of their potentials, and spectra wouldn't show it as it stands. Members can differ in their site and coverage, and their own records have the known errors."], "members": [{"member": "hydroxylated monoclinic HfO₂(-111), with 2.3 terminal OH and 2.3 bridging OH per nm²", "note": "1s of F in XeF2, bonded to Xe, and to Hf of the surface; its own record has a doubt; its sort is unchecked against measurements. Its energy was slow to settle, probably as electrons drifted into a level that the hole pulls down, so every functional's value may include some or all of that transfer.", "HSE06": 690.59, "PBEsol": 690.57}, {"member": "hydroxylated monoclinic HfO₂(001), with 7.6 bridging OH per nm²", "note": "1s of F in XeF2, bonded to Xe, and to Hf of the surface; its own record has a doubt; its sort is unchecked against measurements. Its energy was slow to settle, probably as electrons drifted into a level that the hole pulls down, so every functional's value may include some or all of that transfer. Its values, but for PBEsol's, are from a second start, which stops sooner, with less transfer of electrons, and where a transfer is real the first may be the better.", "HSE06": 690.63}, {"member": "amorphous HfO₂ with 6.7 OH per nm²", "note": "1s of F in XeF2, bonded to Xe, and to Hf of the surface; its own record has a doubt; its sort is unchecked against measurements. Its energy was slow to settle, probably as electrons drifted into a level that the hole pulls down, so every functional's value may include some or all of that transfer. Its values, but for PBEsol's, are from a second start, which stops sooner, with less transfer of electrons, and where a transfer is real the first may be the better.", "HSE06": 690.26, "PBEsol": 690.16}]}, {"quantity": "shift from free XeF2's F bonded to Xe, in eV", "methods_and_checks": ["Plane-wave PAW DFT in VASP 6.6.1, as the difference of total energies with and without a core hole, corrected on a surface for the hole's periodic images. Each functional takes the same structure, which r²SCAN+rVV10 in our DFT code relaxed, mostly from a learned potential's proposal. Each element's binding energies are tied to one measured line, so the functionals' agreement on their size shows little, and it's their changes between members that test them. The runs have a frozen core, and on our test molecules r²SCAN's 2p shifts of Al, Si, P and S were on average 6 to 7% larger than all-electron PySCF's, by up to 0.6 eV, and some metals' were off by as large a share or more. A small shift whose initial- and final-state parts nearly cancel can be off by a larger one. A member with unlike atoms of an element gives the sort that its note names. Unless the quantity names an element, that atom can be of another element from one member to the next, as the one that binds comes first. Outside metals each face has its own zero, its vacuum level, so a change of binding energy between faces includes that of their potentials, and spectra wouldn't show it as it stands. Members can differ in their site and coverage, and their own records have the known errors."], "members": [{"member": "hydroxylated monoclinic HfO₂(-111), with 2.3 terminal OH and 2.3 bridging OH per nm²", "note": "1s of F in XeF2, bonded to Xe, and to Hf of the surface; counted from free XeF2's F bonded to Xe; its own record has a doubt; its sort is unchecked against measurements. Its energy was slow to settle, probably as electrons drifted into a level that the hole pulls down, so every functional's value may include some or all of that transfer.", "HSE06": -0.63, "PBEsol": -0.89}, {"member": "hydroxylated monoclinic HfO₂(001), with 7.6 bridging OH per nm²", "note": "1s of F in XeF2, bonded to Xe, and to Hf of the surface; counted from free XeF2's F bonded to Xe; its own record has a doubt; its sort is unchecked against measurements. Its energy was slow to settle, probably as electrons drifted into a level that the hole pulls down, so every functional's value may include some or all of that transfer. Its values, but for PBEsol's, are from a second start, which stops sooner, with less transfer of electrons, and where a transfer is real the first may be the better.", "HSE06": -0.59, "PBEsol": -0.88}, {"member": "amorphous HfO₂ with 6.7 OH per nm²", "note": "1s of F in XeF2, bonded to Xe, and to Hf of the surface; counted from free XeF2's F bonded to Xe; its own record has a doubt; its sort is unchecked against measurements. Its energy was slow to settle, probably as electrons drifted into a level that the hole pulls down, so every functional's value may include some or all of that transfer. Its values, but for PBEsol's, are from a second start, which stops sooner, with less transfer of electrons, and where a transfer is real the first may be the better.", "HSE06": -0.96, "PBEsol": -1.31}]}, {"quantity": "shift from the substrate's own line, of a surface atom that the species has changed, in eV", "methods_and_checks": ["Plane-wave PAW DFT in VASP 6.6.1, as the difference of total energies with and without a core hole, corrected on a surface for the hole's periodic images. Each functional takes the same structure, which r²SCAN+rVV10 in our DFT code relaxed, mostly from a learned potential's proposal. Each element's binding energies are tied to one measured line, so the functionals' agreement on their size shows little, and it's their changes between members that test them. The runs have a frozen core, and on our test molecules r²SCAN's 2p shifts of Al, Si, P and S were on average 6 to 7% larger than all-electron PySCF's, by up to 0.6 eV, and some metals' were off by as large a share or more. A small shift whose initial- and final-state parts nearly cancel can be off by a larger one. A member with unlike atoms of an element gives the sort that its note names. Unless the quantity names an element, that atom can be of another element from one member to the next, as the one that binds comes first. Outside metals each face has its own zero, its vacuum level, so a change of binding energy between faces includes that of their potentials, and spectra wouldn't show it as it stands. Members can differ in their site and coverage, and their own records have the known errors."], "members": [{"member": "hydroxylated monoclinic HfO₂(-111), with 2.3 terminal OH and 2.3 bridging OH per nm²", "note": "4f7/2 of surface Hf bonded to 6 O, and to F of the species; its sort is unchecked against measurements", "r²SCAN": 0.23, "HSE06": 0.25, "PBEsol": 0.22}, {"member": "hydroxylated monoclinic HfO₂(001), with 7.6 bridging OH per nm²", "note": "4f7/2 of surface Hf bonded to 6 O, and to F of the species; its sort is unchecked against measurements", "r²SCAN": 0.05, "HSE06": 0.05, "PBEsol": 0.05}, {"member": "amorphous HfO₂ with 6.7 OH per nm²", "note": "4f7/2 of surface Hf bonded to 6 O, and to F of the species; its sort is unchecked against measurements", "r²SCAN": 0.42, "HSE06": 0.45, "PBEsol": 0.4}], "agreement": {"margin": 0.1, "all methods": {"on_each_member's_sign": {"agree": 2, "disagree": 0, "too_close_to_tell": 1}, "on_each_pair's_order": {"agree": 3, "disagree": 0}}, "HSE06 against r²SCAN": {"on_each_member's_sign": {"agree": 2, "disagree": 0, "too_close_to_tell": 1}, "on_each_pair's_order": {"agree": 3, "disagree": 0}, "mean_difference": 0.0167, "mean_absolute_difference_as_percent_of_the_mean_size": 7.1, "mean_absolute_difference_in_changes_between_members_as_percent_of_their_mean_size": 8.1}, "PBEsol against r²SCAN": {"on_each_member's_sign": {"agree": 2, "disagree": 0, "too_close_to_tell": 1}, "on_each_pair's_order": {"agree": 3, "disagree": 0}, "mean_difference": -0.01, "mean_absolute_difference_as_percent_of_the_mean_size": 4.3, "mean_absolute_difference_in_changes_between_members_as_percent_of_their_mean_size": 5.4}}}]}